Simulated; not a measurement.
{"formula": "Cu2AlBSe4", "space_group": "I-4", "property": "point defect", "of": {"defect": "Be on B's site"}, "method": {"name": "r²SCAN supercell at one k-point, searched from several starting structures in PBEsol, corrected for its size, and set against HSE06's band edges", "program": "VASP 6.6.1, with our DFT code for the band edges and the permittivity, and pydefect 0.10.1 for the correction", "known_error": "Twenty-four acceptors' levels were 0.26 eV from measured ones on average, and mostly too deep; formation energies were 0.5 eV off for Schottky and Frenkel pairs, nearly all in halides, and a like calculation of neutral oxygen vacancies was 0.8 eV off."}, "notes": ["The remaining notes are on the crystal's structure and ground state.", "r²SCAN puts Cu's and Ag's filled d levels too high, so such a compound's gap is typically 0.6 to 1.1 eV too narrow, and can close."], "caution": "Some of these results are doubtful; see the notes after them.", "structure": {"cell": {"a": 5.424, "c": 10.442}, "sites": [["Cu", "2a", 0, 0, 0], ["Cu", "2c", 0, 0.5, 0.25], ["Al", "2b", 0, 0, 0.5], ["B", "2d", 0, 0.5, 0.75], ["Se", "8g", 0.222, 0.2754, 0.8645]], "relaxed_in": "r²SCAN", "starting_structure": "a calculated one from the Open Quantum Materials Database"}, "values": {"host_band_gap_eV": 2.64, "stable_charges": [0, -1], "transition_levels": [{"charges": "0/-1", "above_valence_band_eV": 0.1, "below_conduction_band_eV": 2.54, "kind": "shallow acceptor"}], "formation_energy_with_fermi_level_at_valence_band_top_eV": {"0": 0.54, "-1": 0.64}, "formation_energy_with_fermi_level_in_mid_gap_eV": -0.68, "growth_for_these_energies": {"favours_the_defect": "most", "chemical_potentials_from_elements_at_0_K_eV": {"Be": -1.56, "B": -0.16}, "in_equilibrium_with": ["the phases into which the crystal would decompose, in its place", "solid BSe from our own calculations", "solid BeSe from the Materials Project"]}}, "ground_state": {"method": "r²SCAN", "program": "our DFT code", "energy_above_hull_meV_per_atom": 35, "magnetic_order": "none"}, "notes_on_the_results": {"notes": ["Charges from +3 to −1 were calculated, in a supercell of 48 atoms whose images lie 10.0 Å apart. There, at one mean-value k-point, away from Γ, VASP relaxed 14 defect structures with PBEsol, and then, with r²SCAN, the best at each charge that the defect held. A relaxation stops, often at its first step in the second functional, once it is predicted to gain under 4 meV more in the first or 8 meV in the second, and that gain is counted. One that runs out of steps may have up to 50 meV left. The size correction (after Kumagai and Oba) uses a static permittivity of 9.5.", "Aligned by the mean electrostatic potential, HSE06's valence-band top lies 0.63 eV below r²SCAN's, and its conduction-band bottom 0.16 eV above r²SCAN's, whose gap is 1.84 eV with the supercell's settings. Unless it is said below, a deep level stays put while those edges move, so its depth changes by that edge's shift.", "The level (0/−1) is shallow: no deeper state of its hole was found by a search that began in PBEsol, and a hydrogen-like model with a calculated band mass of 0.65 free-electron masses binds it by roughly 0.099 eV.", "At a charge of −1, it has 4 Se at 2.21 Å, where B had 4 Se at 2.09 Å.", "These energies put the crystal 35 meV per atom above its competing phases of other formulas, so it is taken as level with them, which narrows the chemical potentials' range or fixes them.", "With the Fermi level at the valence-band top, the formation energy is 0.93 eV at a charge of +1. By these runs that charge is never stable, and in a larger cell the defect may not keep it.", "With the Fermi level less than 2.00 eV below the conduction-band bottom its energy is below zero, so it would form until it had pushed the Fermi level back.", "Only the nearest neighbours are listed, so longer bonds may be left out. HSE06 often makes so wide a gap too narrow, by a few tenths of an eV or, in the widest, by over 2 eV, so levels may lie further from one edge or both than is given, and one just inside the true gap may be missed. The edges' error also passes into the formation energies of charged states, and of those with a shallow or localised carrier."]}, "run_times": {"this_property": ["Our DFT code, r²SCAN single point (8 atoms, 75 k-points): 7 s on 4 vCPUs (AMD EPYC).", "Our DFT code, HSE06 single point with band energies (8 atoms, 75 k-points, bands at 3 k-points): 53 s on 16 vCPUs (AMD EPYC).", "Our DFT code, r²SCAN single point with band energies (8 atoms, 128 k-points, bands at 4 k-points): 8 s on 4 vCPUs (AMD EPYC).", "Our DFT code, r²SCAN DFPT Γ-point phonons, permittivity and Born charges with their ground state (8 atoms, 5×5×5 k-mesh, further k-points of its own for the field's response): 35 s on 16 vCPUs (AMD EPYC).", "pydefect, finite-size charge corrections, 16 runs: 2 s each on 4 vCPUs (AMD EPYC), summing to 32 s.", "Its runs, timed or not, include those on the perfect crystal, and any on an element, but not those behind its hull of competing phases."]}}